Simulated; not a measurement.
{"material": "amorphous Al₆₁Si₂₁Ti₁₈ oxide", "family": "silicate glasses and oxynitrides", "design": {"base": "Al", "second": "Ti", "second_percent": 18, "third": "Si", "third_percent": 21, "fourth": null, "fourth_percent": 0, "nitrogen": 0}, "nominal_atomic_percent": {"Al": 22.63, "O": 62.89, "Si": 7.79, "Ti": 6.68}, "method": "The learned potential PET-MAD-S 1.6 cooled 6 melts of about 99 atoms (starting temperature 3100 to 3700 K) at 68 to 81 K/ps, with its pressure corrected to DFT's, to 45% of their starting temperature, and then to 300 K in a few ps. r²SCAN+rVV10 then relaxed each glass's atoms and volume at 0 K. Springs kept the hot anions from pairing. So fast a quench leaves more disorder than a real glass has, and the composition may really crystallise or unmix. VASP then calculated the cells in r²SCAN+rVV10 at one k-point, without spin. A cell counts as relaxed if no force is over 0.15 eV/Å. A learned potential proposes how the ions follow a strain or a field, and directions in which it slides are pinned. That can leave one cell's modulus a fifth too high. The moduli are Voigt's averages, an upper bound. Neighbours are counted within 1.32 times the cation's usual distance to its three nearest anions, and their means are over the cations. The mean bond length averages each kind of bond's median. The formation energy is from the elements' crystals and molecules, whose runs had their own cutoff and k-meshes, with no correction. The electrons' responses are plain r²SCAN's. The spectrum is of independent electrons on a finer mesh, with the empty bands raised by HSE06's shift. Tauc's line is fitted where α is 30,000 to 200,000 per cm, and no gap is given where it ends well below the cells' lowest transitions. The index is at 633 nm, from ε∞ in a finite field, with that spectrum's dispersion.", "check_against_measurements": {"summary": "Against measurements on dense films and bulk glasses of oxides and oxynitrides, this method's mean error, and its root-mean-square error in a change, were: density 1% low and 5% (45 cases); Young's modulus 18% low and 21% (29 cases); index 1% high and 3% (34 cases); dielectric constant κ 3% low and 37% (76 cases); Tauc gap 13% low and 23% (31 cases, and 1 with no value). Over amorphous materials of all sorts, they were 1% high and 2% for 50 bond lengths, and 1% high and 13% for 53 coordination numbers. No formation energy or thermal conductivity was compared.", "properties": {"density": {"bar": "met", "least_change_taken_as_resolved": "12%"}, "Young's modulus": {"bar": "missed, with an error in a change of 21% (23% among films), against a bar of 11% and 64% for predicting no change", "least_change_taken_as_resolved": "26%"}, "refractive index": {"bar": "missed, with an error in a change of 4.1% among films, against a bar of 3.5% and 19% for predicting no change", "least_change_taken_as_resolved": "7%"}, "dielectric constant κ": {"bar": "missed, with an error in a change of 37% (45% among films), against a bar of 15% and 90% for predicting no change", "least_change_taken_as_resolved": "45%"}, "Tauc gap": {"bar": "missed, with an error in a change of 23%, against a bar of 9% and 39% for predicting no change", "least_change_taken_as_resolved": "26%"}, "mean bond length": {"bar": "missed, with an error in a change of 2.7% among films, against a bar of 2% and 22% for predicting no change", "least_change_taken_as_resolved": "4%"}, "mean coordination number": {"bar": "missed, with an error in a change of 13% (15% among films), against a bar of 10% and 69% for predicting no change", "least_change_taken_as_resolved": "17%"}}}, "density_g_per_cm3": {"mean": 3.073, "standard_error": 0.028, "cells": 6}, "youngs_modulus_gpa": {"mean": 120.117, "standard_error": 5.459, "cells": 6}, "refractive_index": {"mean": 1.751, "standard_error": 0.009, "cells": 4}, "static_dielectric_constant": {"mean": 8.679, "standard_error": 0.355, "cells": 4}, "tauc_gap_ev": {"mean": 4.381, "standard_error": 0.128, "cells": 4}, "mean_coordination": {"mean": 4.577, "standard_error": 0.044, "cells": 6}, "mean_bond_length_angstrom": {"mean": 1.799, "standard_error": 0.004, "cells": 6}, "formation_energy_ev_per_atom": {"mean": -3.155, "standard_error": 0.005, "cells": 6}, "reuss_lower_bound_on_youngs_modulus_gpa": 109.893, "neighbours": {"Al": {"O": {"number": 4.59, "median_distance_angstrom": 1.807}}, "O": {"Al": {"number": 1.649, "median_distance_angstrom": 1.807}, "Si": {"number": 0.493, "median_distance_angstrom": 1.622}, "Ti": {"number": 0.558, "median_distance_angstrom": 1.931}}, "Si": {"O": {"number": 4.0, "median_distance_angstrom": 1.622}}, "Ti": {"O": {"number": 5.2, "median_distance_angstrom": 1.931}}}, "spectrum": {"note": "Near and below the gap it includes the defect states that so fast a quench leaves.", "photon_energy_ev": [3.4, 3.9, 4.4, 4.9, 5.4, 5.9, 6.4, 6.9, 7.4], "epsilon_2": [0.0, 0.004, 0.041, 0.177, 0.672, 1.203, 1.52, 1.503, 1.613]}, "notes_on_the_results": {"remarks": ["HSE06's highest filled and lowest empty levels at Γ, which may be a defect's, lie 4.18, 4.17, 3.86, 4.73 eV apart in the cells. It puts the six levels on each side of the gap 1.31 eV further apart, on average, than r²SCAN does.", "Tauc's line is fitted to the cells' mean r²SCAN spectrum of independent electrons, raised by that much, where α is 30,000 to 200,000 cm⁻¹. α first reaches 10,000 cm⁻¹ at 4.65 eV and 100,000 cm⁻¹ at 5.50 eV.", "The cells' own indices are 1.739, 1.732, 1.774, 1.758, and those cells' mean density is 3.037 g/cm³."]}, "run_times": ["melt and quench on the learned potential PET-MAD-S 1.6 (with VASP's single points, to correct its pressure), 6 runs (97 to 102 atoms): 5,914 to 6,830 s each on 4 vCPUs (AMD EPYC).", "r²SCAN+rVV10 relaxation in VASP, 6 runs (97 to 102 atoms): 460 to 1,266 s each on 16 vCPUs (AMD EPYC).", "r²SCAN response to a field in VASP, 4 runs (97 to 102 atoms): 921 to 1,720 s each on 16 vCPUs (AMD EPYC, Intel Xeon).", "r²SCAN+rVV10 force constants in VASP, 4 runs (97 to 102 atoms): 472 to 968 s each on 16 vCPUs (AMD EPYC, Intel Xeon).", "r²SCAN+rVV10 elastic constants in VASP, 6 runs (97 to 102 atoms): 925 to 1,342 s each on 16 vCPUs (AMD EPYC).", "HSE06 levels in VASP, 4 runs (97 to 102 atoms): 122 to 226 s each on 16 vCPUs (AMD EPYC).", "r²SCAN optical spectrum in VASP, 4 runs (97 to 102 atoms): 384 to 673 s each on 16 vCPUs (AMD EPYC)."]}